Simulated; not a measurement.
{"formula": "Ra2OsH6", "space_group": "Fm-3m", "property": "refractive index and optical absorption", "method": {"name": "r²SCAN by independent particles, moved to HSE06's gap, without excitons, local fields, phonons or spin–orbit coupling", "program": "dft", "known_error": "In our tests on 54 crystals with direct gaps over 1.2 eV, it missed the refractive index measured below the gap by 3% on average, while Abbe numbers were about a quarter too high, and absorption near the edge was often only half the measured."}, "notes": ["If p, d or f levels of Os form a band edge, spin–orbit coupling mixes them, which can brighten a weak or forbidden transition, though not one that parity forbids.", "If this gap lies between the filled and the empty d levels of Os, excitations within that shell can absorb light far below it.", "The onsets share the error of HSE06's gap. In our tests on 13 compounds of Ru, Rh or Os without moments, to which it gave under 2.3 eV, HSE06's gap was always wider than the measured one, by 0.35 eV on average.", "The remaining notes are on the crystal's structure and ground state.", "Nearly all the compounds of Ra from which the hull is built are copies of like elements' compounds, so a missing competing phase is likelier than usual.", "The gap in r²SCAN is typically 20 to 30% too narrow, by our tests."], "caution": "Some of these results are doubtful; see the notes after them.", "values": {"refractive_index_at_long_wavelengths": 2.06, "electronic_permittivity": 4.23, "refractive_index_at_589_nm": 2.12, "abbe_number": 23, "onset_of_direct_absorption_at_1_per_μm_eV": 3.37, "onset_above_band_gap_eV": 0.43, "onset_of_direct_absorption_at_10_per_μm_eV": 4.87, "direct_absorption_at_589_nm_per_μm": 0, "efficiency_of_an_ideal_solar_cell_0.5_μm_thick_by_direct_absorption_percent": 1.6}, "structure": {"cell": {"a": 8.281}, "sites": [["Ra", "8c", 0.25, 0.25, 0.25], ["Os", "4a", 0, 0, 0], ["H", "24e", 0.2095, 0, 0]], "relaxed_in": "r²SCAN", "starting_structure": "a guess, made by putting other elements into another crystal's structure, with its cell estimated from like compounds, by learned potentials and a fit to DFT's volumes"}, "ground_state": {"method": "r²SCAN", "program": "dft", "energy_above_hull_meV_per_atom": 0, "magnetic_order": "none"}, "notes_on_the_results": {"notes": ["Every transition is moved up by 0.84 eV, which makes the least direct gap 3.26 eV, as in HSE06. The band gap in HSE06 is 2.94 eV, and without phonons nothing is absorbed between the two.", "The transition across r²SCAN's least direct gap, at W, is forbidden or nearly so: its Kane energy 2|p|²/m is under 0.01 eV. The first transition at that point whose mean Kane energy is 1 eV or more lies 1.63 eV higher.", "Up to 10 eV, the mean ε₂, smoothed by 0.1 eV, has 5 peaks, of which the lowest in energy and the most prominent are 0.71 at 4.2 eV, 6.4 at 7.0 eV, 5.6 at 7.8 eV and 6.8 at 9.0 eV.", "Sunlight (AM1.5G) offers 2.2 mA/cm² above the band gap of 2.94 eV, of which a film 500 nm thick on a mirror, with no reflection at its front, absorbs 0.7 by direct transitions. With only the radiative loss of a perfect absorber with that gap, a film's efficiency would be 1.6%. With so indirect a gap a real film also absorbs with a phonon's help, as silicon does, and could be far more efficient.", "Spin–orbit coupling, which is left out, narrows the least direct gap by 0.25 eV, and may move the onsets by as much."]}, "run_times": {"this_property": ["HSE06 single point with band energies (9 atoms, 4×4×4 k-mesh, bands at 1 k-point): 9 s on 16 vCPUs (Intel Xeon).", "r²SCAN single point with independent-particle optics, 2 runs (9 atoms, 5×5×5 k-mesh): 8 s (1 k-point for the optics, 29 empty bands) and 53 s (45 empty bands, k·p interpolation between the k-points) on 4 vCPUs (Intel Xeon).", "Together these used 6.5 vCPU-minutes."]}}